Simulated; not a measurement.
{"formula": "ScHf3Zr2", "space_group": "P-62m", "property": "electric field gradients and quadrupole couplings", "method": {"name": "r²SCAN", "program": "dft", "known_error": "In our tests on 74 crystals, 83 quadrupole couplings of various elements lay typically 10% from the measured ones, and within 25% four times in five, though small ones can be far off."}, "notes": ["The gradients are for atoms at rest. Vzz is the tensor's principal value of largest size. A coupling is the size of eQVzz/h, for the isotope's tabulated quadrupole moment Q (Stone, IAEA, INDC(NDS)-0833, 2021).", "Spin–orbit coupling is left out, which can move the gradients at and beside Hf. In our tests it moved some heavy elements' by next to nothing, and Bi's in Bi₂Se₃ by over half."], "caution": "Some of these results are doubtful; see the notes after them.", "structure": {"cell": {"a": 5.59, "c": 5.083}, "sites": [["Sc", "1a", 0, 0, 0], ["Hf", "3g", 0.3366, 0, 0.5], ["Zr", "2c", "1/3", "2/3", 0]], "relaxed_in": "r²SCAN", "starting_structure": "a calculated one, made by putting other elements into a structure from the Materials Project or the Crystallography Open Database and relaxing it with the learned potential PET-OMat"}, "values": {"sites": {"Sc": {"Vzz_1e21_V_per_m2": 1.78, "asymmetry": 0.0, "Vzz_axis": "along c", "isotope": "45Sc", "quadrupole_coupling_size_MHz": 9.49, "highest_NQR_line_MHz": 2.03}, "Hf": {"Vzz_1e21_V_per_m2": 15.2, "asymmetry": 0.05, "isotope": "177Hf", "quadrupole_coupling_size_MHz": 1241, "highest_NQR_line_MHz": 266}, "Zr": {"Vzz_1e21_V_per_m2": 2.82, "asymmetry": 0.0, "isotope": "91Zr", "quadrupole_coupling_size_MHz": 12.0, "highest_NQR_line_MHz": 3.59}}}, "ground_state": {"method": "r²SCAN", "program": "dft", "energy_above_hull_meV_per_atom": 13, "magnetic_order": "none"}, "notes_on_the_results": {"notes": ["At Hf and Zr, a coarser mesh of k-points may change the gradient by up to a quarter, or by 0.04 × 10²¹ V/m² where it is small."]}, "run_times": {"this_property": ["r²SCAN single point with electric field gradients (6 atoms, 3,600 k-points): 17 s on 16 vCPUs (AMD EPYC).", "r²SCAN single point with electric field gradients (6 atoms, 1,872 k-points): 38 s on 4 vCPUs (AMD EPYC).", "Together these used 7.1 vCPU-minutes."]}}